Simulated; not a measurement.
{"formula": "In2Se3", "space_group": "Cc", "property": "phonon spectrum", "method": {"name": "harmonic phonons by finite displacements in r²SCAN+rVV10", "program": "The DFT code for the forces and phonopy 4.13 for the dynamical matrices, with our own scripts for the force constants, their interpolation and the sums", "known_error": "In our tests of r²SCAN on insulators without moments, the highest optical frequency at Γ, without any longitudinal shift, was typically 1.3% from the measured one (91 crystals) and the entropy at 298 K 1.2% (62), with nine in ten within about 6 and 4%, but one soft polar mode was 30% too low. Those tests had phonopy's usual interpolation, and not this one, which hasn't been tested against measurement. It's least sure for the softest sound waves, which it can make too stiff or too soft, and so for the displacements, above all in layers, chains or molecules."}, "notes": ["The force constants are from frozen waves at 6 distinct wavevectors, on a superlattice that is at least 14 Å across.", "The LO–TO splitting is from Born charges and ε∞ found by perturbation theory with r²SCAN.", "The optical frequencies at Γ are without the shift of the longitudinal modes.", "The sums over the modes are given whether or not the crystal survives to each temperature, and leave out anharmonicity and thermal expansion.", "An instability between the calculated wavevectors could be missed, as could a weak one to a uniform strain.", "The Debye temperature is that of a Debye spectrum with the same mean frequency, and can lie far from the usual one, which rests on the sound waves.", "Wavevectors q are in the reciprocal axes of the conventional cell. After ≡ comes the shortest equivalent one."], "caution": "The crystal's structure or ground state is in some doubt; see the notes after the results.", "structure": {"cell": {"a": 7.093, "b": 12.275, "c": 7.077, "beta": 109.23}, "sites": [["In", "4a", 0, 0.0847, 0], ["In", "4a", 0.0281, 0.2558, 0.5036], ["Se", "4a", 0.1249, 0.4243, 0.3517], ["Se", "4a", 0.138, 0.2669, 0.8956], ["Se", "4a", 0.1781, 0.0801, 0.3912]], "relaxed_in": "r²SCAN+rVV10", "starting_structure": "a calculated one from the Alexandria database"}, "values": {"has_imaginary_modes": false, "highest_frequency_cm-1": 249, "optical_frequencies_at_gamma_cm-1": [37, 42, 49, 58, 61, 68, 77, 78, 86, 88, 99, 140, 168, 171, 174, 181, 187, 188, 191, 192, 195, 197, 199, 229, 229, 235, 235], "highest_longitudinal_frequency_at_gamma_cm-1": 249, "frequencies_at_zone_boundary_cm-1": {"q = (1, 0, 0) ≡ (0, 1, 0)": [27, 29, 40, 46, 46, 53, 55, 63, 69, 70, 71, 76, 88, 92, 147, 166, 173, 179, 182, 186, 186, 188, 197, 199, 204, 205, 232, 235, 236, 238], "q = (1/2, 1/2, 0)": [28, 37, 44, 49, 54, 56, 58, 62, 67, 72, 78, 81, 84, 88, 144, 155, 169, 176, 182, 184, 192, 193, 195, 198, 203, 207, 230, 234, 238, 244], "q = (0, 0, 1/2)": [29, 29, 35, 35, 54, 54, 60, 60, 74, 74, 82, 82, 93, 93, 145, 145, 176, 176, 186, 186, 190, 190, 194, 194, 210, 210, 229, 229, 236, 236], "q = (1/2, 1/2, 1/2)": [38, 39, 43, 45, 48, 53, 54, 62, 63, 68, 72, 79, 88, 93, 147, 158, 169, 180, 184, 187, 188, 192, 193, 199, 204, 209, 231, 236, 237, 239], "q = (1, 0, 1/2) ≡ (0, 1, 1/2)": [41, 41, 50, 50, 55, 55, 58, 58, 72, 72, 75, 75, 86, 86, 155, 155, 162, 162, 185, 185, 193, 193, 201, 201, 207, 207, 231, 231, 239, 239]}, "dispersion_cm-1": {"(ζ, 0, 0)": {"ζ = 0": [0, 0, 0, 37, 42, 49, 58, 62, 68, 77, 79, 86, 88, 99, 140, 168, 171, 175, 182, 188, 191, 191, 195, 197, 198, 201, 229, 234, 235, 249], "ζ = 1/2*": [29, 30, 45, 49, 52, 55, 60, 63, 67, 71, 78, 81, 84, 90, 146, 153, 172, 174, 181, 185, 192, 193, 196, 196, 203, 206, 231, 234, 238, 244], "ζ = 1": [27, 29, 40, 46, 46, 53, 55, 63, 69, 70, 71, 76, 88, 92, 147, 166, 173, 179, 182, 186, 186, 188, 197, 199, 204, 205, 232, 235, 236, 238]}, "(0, ζ, 0)": {"ζ = 0": [0, 0, 0, 37, 42, 51, 58, 61, 68, 77, 80, 86, 88, 100, 140, 169, 171, 174, 181, 187, 189, 192, 193, 197, 199, 213, 229, 235, 235, 239], "ζ = 1/2*": [16, 28, 34, 38, 49, 51, 55, 58, 68, 73, 77, 81, 88, 95, 144, 167, 170, 179, 183, 185, 188, 190, 196, 197, 202, 210, 230, 234, 237, 238], "ζ = 1": [27, 29, 40, 46, 46, 53, 55, 63, 69, 70, 71, 76, 88, 92, 147, 166, 173, 179, 182, 186, 186, 188, 197, 199, 204, 205, 232, 235, 236, 238]}, "(0, 0, ζ)": {"ζ = 0": [0, 0, 0, 37, 43, 49, 61, 64, 68, 78, 79, 86, 88, 99, 140, 168, 171, 175, 184, 188, 191, 192, 195, 197, 199, 210, 229, 229, 235, 239], "ζ = 1/4*": [18, 19, 36, 40, 44, 51, 59, 64, 65, 77, 79, 86, 89, 97, 140, 158, 172, 176, 185, 188, 191, 192, 194, 196, 204, 211, 229, 230, 235, 238], "ζ = 1/2": [29, 29, 35, 35, 54, 54, 60, 60, 74, 74, 82, 82, 93, 93, 145, 145, 176, 176, 186, 186, 190, 190, 194, 194, 210, 210, 229, 229, 236, 236]}}, "density_of_states": {"bin_width_cm-1": 20, "percent_of_modes": [0, 7, 17, 13, 9, 0, 0, 5, 8, 20, 7, 12, 1]}, "mean_frequency_cm-1": 133, "mean_frequency_by_element_cm-1": {"In": 123, "Se": 140}, "debye_temperature_of_the_mean_frequency_K": 255, "widest_gap_cm-1": 40, "branch_groups": [{"branches": 14, "range_cm-1": [0, 100], "kinetic_energy_percent": {"Se": 52, "In": 48}}, {"branches": 12, "range_cm-1": [140, 213], "kinetic_energy_percent": {"Se": 71, "In": 29}}, {"branches": 4, "range_cm-1": [229, 249], "kinetic_energy_percent": {"Se": 56, "In": 44}}], "zero_point_energy_meV_per_atom": 24.7, "vibrational_free_energy_meV_per_atom": {"50 K": 23, "100 K": 17, "200 K": -10, "298 K": -47, "600 K": -206, "1000 K": -477}, "vibrational_entropy_J_per_K_mol_atoms": {"50 K": 7.7, "100 K": 17.7, "200 K": 32.0, "298 K": 41.3, "600 K": 58.4, "1000 K": 71.0}, "isochoric_heat_capacity_J_per_K_mol_atoms": {"50 K": 10.7, "100 K": 18.0, "200 K": 22.7, "298 K": 23.9, "600 K": 24.7, "1000 K": 24.8}, "isochoric_specific_heat_at_298_K_J_per_g_K": 0.256, "mean_on_site_force_constant_N_per_m": {"In": 140, "Se": 113}, "rms_displacement_along_one_axis_at_298_K_Å": {"In": 0.127, "Se": 0.13}, "rms_displacement_along_one_axis_at_0_K_Å": {"In": 0.043, "Se": 0.048}, "rms_displacement_by_axis_at_298_K_Å": {"In": {"a": 0.128, "b": 0.129, "c": 0.123}, "Se": {"a": 0.127, "b": 0.128, "c": 0.137}}}, "measured": ["Measured on In2Se3 (phase not stated): heat capacity 126 J/(mol K).", "Measured on In2Se3 (R3m): heat capacity 123.8 J/(mol K) (298.15 K, Tian-Calvet and relaxation calorimetry).", "Measured on In2Se3 (3-layer polytype, R3m): highest zone-centre phonon 247.5 cm⁻¹ (powder, Raman).", "Measured on In2Se3 (3-layer polytype, R3m): highest zone-centre phonon 250 cm⁻¹ (295 K, micro-Raman).", "Measured on In2Se3 (hexagonal): standard entropy 201.3 J/(mol K) (298 K).", "Measured on In2Se3 (α): standard entropy 203.1 J/(mol K) (298.15 K, recommended mean of two calorimetric values).", "Measured on In2Se3 (hexagonal): standard entropy 195 J/(mol K)."], "ground_state": {"method": "r²SCAN+rVV10", "program": "dft", "energy_above_hull_meV_per_atom": 9, "magnetic_order": "none"}, "notes_on_the_results": {"notes": ["For the interpolation, each force constant, apart from the dipoles' part, which is summed by Ewald's method, is shared among its pair's periodic images, with weights that fall as the seventh power of their distance, and the shares are then adjusted to meet Born and Huang's conditions of rotational invariance and zero stress. That leaves the modes at the superlattice's own wavevectors as they were calculated.", "The zone's boundary is listed only where a wave doubles the cell. The softest mode there has 56% of its kinetic energy on In and 44% on Se.", "The dispersion's lines are in the reciprocal axes of the conventional cell, and run from Γ up to the wave that doubles the primitive cell. A point with * is interpolated, which is least sure for the lowest branches, and can make a real mode imaginary, or an imaginary one real. At ζ = 0 the longitudinal modes have their shift for that direction.", "The remaining notes are on the crystal's structure and ground state.", "The crystal lies 9 meV per atom above another structure of this formula, one built by analogy with a form of In₂S₃, in space group I4_1/amd.", "At its size, the gap in r²SCAN+rVV10 is typically 20 to 40% too narrow, by our tests, and can be under half the real one."]}, "run_times": {"this_property": ["r²SCAN+rVV10 single point (10 atoms, 128 k-points): 38 s on 4 vCPUs (AMD EPYC).", "r²SCAN+rVV10 single point, 137 runs: from 10 s (10 atoms, 128 k-points) to 44 s (20 atoms, 64 k-points) on 16 vCPUs (AMD EPYC), summing to 63 min.", "r²SCAN DFPT permittivity and Born charges with their ground state (10 atoms, 100 k-points, further k-points of its own for the field's response): 90 s on 16 vCPUs (AMD EPYC).", "phonopy, phonon spectrum and thermal properties from given force constants (10 atoms): 2 s on 4 vCPUs (AMD EPYC).", "phonopy, phonon spectrum and thermal properties from given force constants (10 atoms): 12 s on 1 vCPU (Intel Xeon).", "phonopy, phonon density of states from given force constants (10 atoms): 4 s on 1 vCPU (Intel Xeon).", "phonopy, phonon dispersion from given force constants (10 atoms): 1 s on 1 vCPU (Intel Xeon).", "Together these used 17 vCPU-hours."]}}